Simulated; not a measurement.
{"material": "amorphous SiO₂/largely crystalline HfO₂ with an oxide layer of 50% La and 50% Sc", "family": "dipole layers between amorphous silica and largely crystalline hafnia", "design": {"dopant": "La", "codopant": "Sc", "share": 50}, "added_cations_1e14_per_cm2": {"La": 3.63, "Sc": 3.63}, "method": "Learned potentials made this structure. NEP89 quenched the two films, and PET-MAD relaxed them, and then, with every mass set to 25 u, melted the middle of the stack at 5000 K, held it at 3200 K for 4.5 ps, cooled it to 1400 K in 9 ps and then to 100 K, and relaxed it. r²SCAN at 500 eV (PAW, Γ point, dipole correction) then relaxed it for up to 12 steps, towards 0.12 eV/Å. Atoms tagged 0 stayed where the potentials put them, and those tagged 2 moved as one body. The undoped stacks' and crystalline oxides' values were calculated beforehand in the DFT code, with the same PAW files. A threshold shift is the vacuum step of a blank, which is the same stack with a layer of HfO₂, less this stack's.", "check_against_measurements": "This method missed its check: for six elements, differences between mean shifts were 0.32 V off, where 0.25 was allowed and predicting no change gives 0.44. That supports a large change's direction, and not its size. The other quantities are unchecked. Measured with Sc alone, in other stacks: −0.05 V for a whole film of its oxide, with fixed charge taken out (Adachi et al., ECS Transactions 11(4), 157, 2007).", "limits": "There is no silicon channel, gate metal or fixed charge, and the layer was put at the interface by hand. The potentials have no explicit long-range electrostatics. PET-MAD's energies favour large dipoles more than r²SCAN's do, so it probably exaggerates differences between layers. The slab's free faces can set its gap. The melt's height is fixed by an assumed volume for each oxide, which the added thickness mostly repeats.", "note": "This is one small glass. Its step scatters from glass to glass by 0.6 to 1.2 V, depending on the layer, so only the mean of many is a prediction. A state's shares are as the DFT code divides it among the atoms, and another division would give other shares.", "zero_of_the_shifts": "The blank only adds HfO₂ to HfO₂, which should shift nothing, yet its vacuum step lies 0.26 ± 0.05 V from that of the stack with no layer, for an unknown cause. So the zero of these shifts is unsure by about that much, and those from the blank were mostly more negative than the measured ones.", "threshold_shift_of_all_cells_V": {"mean": -0.437, "standard_error": 0.065, "cells": 128, "mean_from_the_stack_with_no_layer": -0.172}, "r2SCAN": {"vacuum_step_hafnia_less_silica_eV": -1.543, "slab_gap_eV": 4.229, "highest_filled_state_shares": {"Si": 0.01, "O": 0.95, "Hf": 0.03, "Sc": 0.0, "La": 0.01}, "lowest_empty_state_shares": {"Si": 0.0, "O": 0.4, "Hf": 0.57, "Sc": 0.01, "La": 0.03}, "threshold_shift_V": -0.479, "largest_force_left_eV_per_angstrom": 0.104, "dopants": {"La": {"effective_coordination_number": 5.52, "oxygen_bond_angstrom": 2.426, "share_of_its_oxygens_on_Si": 0.39, "share_of_its_oxygens_on_Hf": 0.61}, "Sc": {"effective_coordination_number": 4.11, "oxygen_bond_angstrom": 2.033, "share_of_its_oxygens_on_Si": 0.38, "share_of_its_oxygens_on_Hf": 0.54}}, "Si_O_Si_bridges": 42, "oxygens_on_one_Si": 12, "O_O_bonds": 0}, "structure_from_the_learned_potentials": {"cell_angstrom": [10.5, 10.5, 29.0], "elements": "Si O Si O Si O Si Si O O O Si O Si O O O Si O O O O Si O Si O O O O Si O O O O O O Si Si Si Si Si O O O O O Si O O O O O O O O O Si O O O Si Si O O O Si O Si O O Si Si O O Hf Hf O O Hf O Hf O O O O Hf Hf O Hf O Hf O O Hf O O O O O Hf O Hf O O O O Hf O O O O Hf O O Hf O O Hf Hf O O Hf O Hf Hf O Hf O O O Hf O O O Hf O O O O O O Hf Hf O O O O O O O O Sc O Sc O La La O Sc La La O Sc O", "tags": "01010000111111011111110110011001001011101000011110000010000101001101001012122112212112211222111221112121111122121111221112221212122122122212122211111111111111111111", "positions_angstrom": [[3.743, 9.258, 7.232], [4.675, 3.829, 10.885], [0.996, 9.025, 6.39], [1.826, 10.257, 10.126], [5.669, 6.847, 7.398], [3.729, 0.395, 7.445], [1.188, 6.043, 6.071], [9.689, 3.949, 5.839], [6.935, 9.934, 11.786], [5.025, 5.41, 13.078], [9.123, 4.595, 12.374], [8.7, 1.315, 9.312], [3.177, 7.267, 12.603], [1.489, 4.092, 10.619], [6.398, 7.084, 8.823], [2.27, 5.383, 11.183], [3.463, 1.55, 10.869], [8.076, 3.913, 11.305], [0.122, 4.59, 9.902], [8.909, 10.417, 10.119], [4.926, 3.558, 15.999], [1.145, 3.096, 11.805], [3.985, 4.706, 6.192], [9.579, 1.019, 13.665], [2.605, 0.265, 11.466], [5.349, 4.508, 5.266], [6.988, 3.467, 7.1], [8.598, 2.636, 10.355], [1.981, 1.482, 20.0], [10.188, 5.199, 8.505], [9.614, 4.097, 7.467], [9.548, 9.166, 12.295], [8.946, 6.193, 8.789], [3.477, 3.138, 6.43], [2.441, 3.452, 14.815], [4.702, 2.614, 8.512], [3.945, 2.864, 14.86], [1.868, 6.836, 11.739], [3.86, 2.806, 9.915], [4.295, 1.884, 7.128], [5.286, 3.954, 12.373], [2.595, 9.152, 6.082], [4.532, 5.652, 7.442], [8.241, 4.316, 5.134], [0.747, 9.041, 8.001], [2.448, 3.468, 9.468], [4.106, 6.61, 13.758], [8.146, 7.723, 10.819], [1.476, 7.743, 10.428], [8.18, 1.117, 6.096], [0.695, 7.567, 5.724], [9.844, 1.242, 8.105], [0.072, 10.287, 5.902], [0.232, 5.026, 5.253], [0.588, 6.723, 12.721], [2.716, 5.594, 5.667], [6.854, 4.629, 5.948], [5.634, 1.477, 6.315], [7.288, 1.22, 8.506], [4.65, 2.842, 13.38], [9.772, 1.103, 6.454], [8.295, 9.391, 11.222], [5.046, 8.304, 6.895], [3.22, 8.6, 8.625], [7.402, 5.189, 10.502], [7.678, 6.571, 9.693], [6.85, 6.189, 6.458], [1.764, 8.881, 9.297], [0.929, 5.877, 7.682], [10.278, 2.436, 5.655], [10.463, 10.206, 13.234], [7.044, 1.832, 7.01], [0.343, 9.806, 18.69], [3.084, 3.024, 21.853], [5.566, 4.933, 17.69], [1.835, 6.516, 23.44], [5.938, 4.77, 23.864], [7.078, 1.445, 15.248], [1.847, 10.064, 20.013], [0.689, 4.766, 23.866], [1.836, 3.018, 23.44], [7.492, 1.044, 18.33], [8.333, 3.017, 21.854], [4.702, 1.092, 20.196], [5.524, 3.124, 18.616], [9.747, 8.266, 22.336], [7.085, 3.018, 23.44], [7.128, 8.853, 19.407], [3.58, 2.7, 19.658], [0.691, 8.266, 23.86], [4.498, 8.27, 22.335], [5.612, 10.02, 22.05], [6.576, 6.013, 16.359], [8.601, 5.44, 16.404], [0.856, 7.264, 17.232], [0.69, 1.268, 23.863], [8.332, 6.521, 21.853], [9.388, 1.226, 20.184], [8.976, 9.635, 17.009], [8.835, 10.115, 19.112], [3.132, 4.771, 23.812], [7.821, 6.918, 19.831], [0.361, 6.514, 22.05], [10.484, 9.379, 14.642], [2.585, 9.284, 16.113], [10.261, 4.48, 15.837], [5.256, 9.761, 18.935], [1.738, 7.863, 19.956], [0.363, 3.018, 22.049], [3.082, 10.017, 21.852], [2.878, 2.703, 17.755], [9.748, 4.766, 22.337], [7.614, 3.805, 17.202], [4.097, 4.7, 20.214], [2.887, 0.779, 16.896], [4.494, 8.191, 20.134], [8.382, 1.272, 23.811], [1.834, 10.016, 23.437], [0.547, 9.267, 16.62], [3.861, 1.269, 15.162], [3.166, 9.918, 18.556], [9.748, 1.269, 22.336], [5.94, 1.268, 23.865], [7.084, 6.519, 23.439], [6.313, 2.007, 16.956], [3.132, 8.268, 23.81], [3.275, 6.52, 19.757], [3.132, 1.27, 23.805], [4.981, 0.646, 17.433], [8.379, 4.769, 23.808], [4.498, 4.769, 22.336], [1.673, 5.358, 19.084], [8.383, 8.269, 23.812], [8.332, 10.02, 21.854], [0.249, 6.745, 19.123], [5.612, 3.019, 22.051], [3.083, 6.519, 21.853], [5.941, 8.271, 23.862], [9.433, 5.205, 20.082], [0.359, 10.017, 22.05], [8.846, 6.632, 18.017], [4.5, 1.268, 22.334], [7.086, 10.018, 23.441], [5.611, 6.52, 22.048], [8.513, 6.661, 14.754], [5.475, 8.568, 17.172], [0.965, 0.775, 16.47], [6.573, 5.527, 19.293], [3.717, 9.954, 12.25], [1.311, 0.326, 12.561], [9.519, 8.152, 20.184], [8.547, 0.135, 15.278], [7.313, 9.375, 14.531], [3.803, 7.798, 16.334], [3.224, 6.203, 15.071], [1.939, 4.83, 16.701], [0.249, 3.094, 13.779], [5.036, 7.788, 14.479], [6.757, 7.911, 15.662], [8.018, 3.126, 19.566], [5.514, 0.046, 13.44], [3.932, 6.189, 17.778], [9.205, 6.681, 12.891], [6.826, 3.431, 12.247]]}, "structure_after_r2SCAN": {"cell_angstrom": [10.5, 10.5, 29.0], "elements": "Si O Si O Si O Si Si O O O Si O Si O O O Si O O O O Si O Si O O O O Si O O O O O O Si Si Si Si Si O O O O O Si O O O O O O O O O Si O O O Si Si O O O Si O Si O O Si Si O O Hf Hf O O Hf O Hf O O O O Hf Hf O Hf O Hf O O Hf O O O O O Hf O Hf O O O O Hf O O O O Hf O O Hf O O Hf Hf O O Hf O Hf Hf O Hf O O O Hf O O O Hf O O O O O O Hf Hf O O O O O O O O Sc O Sc O La La O Sc La La O Sc O", "tags": "01010000111111011111110110011001001011101000011110000010000101001101001012122112212112211222111221112121111122121111221112221212122122122212122211111111111111111111", "positions_angstrom": [[3.743, 9.258, 7.232], [4.66, 3.732, 10.83], [0.996, 9.025, 6.39], [1.691, 10.153, 10.132], [5.669, 6.847, 7.398], [3.729, 0.395, 7.445], [1.188, 6.043, 6.071], [9.689, 3.949, 5.839], [6.928, 9.862, 11.634], [5.092, 5.208, 12.994], [9.135, 4.56, 12.272], [8.704, 1.263, 9.294], [3.276, 7.104, 12.429], [1.44, 3.952, 10.543], [6.398, 7.084, 8.823], [2.213, 5.172, 11.256], [3.397, 1.458, 10.765], [8.087, 3.85, 11.235], [0.102, 4.572, 9.887], [8.903, 10.317, 10.008], [4.855, 3.218, 15.78], [1.053, 2.822, 11.579], [3.985, 4.706, 6.192], [9.529, 0.761, 13.6], [2.555, 0.189, 11.396], [5.349, 4.508, 5.266], [6.988, 3.467, 7.1], [8.648, 2.562, 10.338], [2.037, 0.974, 19.586], [10.188, 5.199, 8.505], [9.614, 4.097, 7.467], [9.588, 9.04, 12.103], [8.946, 6.193, 8.789], [3.477, 3.138, 6.43], [2.396, 3.152, 14.533], [4.702, 2.614, 8.512], [3.886, 2.534, 14.631], [1.9, 6.695, 11.666], [3.818, 2.742, 9.872], [4.295, 1.884, 7.128], [5.317, 3.757, 12.292], [2.595, 9.152, 6.082], [4.532, 5.652, 7.442], [8.241, 4.316, 5.134], [0.747, 9.041, 8.001], [2.429, 3.423, 9.375], [4.155, 6.406, 13.594], [8.107, 7.619, 10.806], [1.52, 7.567, 10.328], [8.18, 1.117, 6.096], [0.695, 7.567, 5.724], [9.844, 1.242, 8.105], [0.072, 10.287, 5.902], [0.232, 5.026, 5.253], [0.642, 6.696, 12.678], [2.716, 5.594, 5.667], [6.854, 4.629, 5.948], [5.634, 1.477, 6.315], [7.288, 1.22, 8.506], [4.665, 2.582, 13.206], [9.772, 1.103, 6.454], [8.289, 9.295, 11.107], [5.046, 8.304, 6.895], [3.22, 8.6, 8.625], [7.365, 5.08, 10.404], [7.652, 6.496, 9.67], [6.85, 6.189, 6.458], [1.749, 8.798, 9.283], [0.929, 5.877, 7.682], [10.278, 2.436, 5.655], [10.466, 10.012, 13.115], [7.044, 1.832, 7.01], [0.312, 9.296, 18.42], [3.088, 2.542, 21.535], [5.56, 4.522, 17.403], [1.839, 6.034, 23.122], [5.942, 4.289, 23.545], [6.915, 0.988, 14.968], [1.837, 9.562, 19.714], [0.693, 4.285, 23.548], [1.84, 2.537, 23.121], [7.558, 0.611, 17.907], [8.337, 2.536, 21.536], [4.708, 0.618, 19.891], [5.533, 2.688, 18.36], [9.751, 7.785, 22.017], [7.089, 2.537, 23.122], [7.107, 8.423, 19.16], [3.607, 2.27, 19.333], [0.695, 7.785, 23.542], [4.502, 7.789, 22.017], [5.616, 9.538, 21.732], [6.55, 5.662, 16.111], [8.562, 5.045, 16.14], [0.852, 6.82, 16.97], [0.695, 0.787, 23.544], [8.336, 6.04, 21.535], [9.39, 0.748, 19.868], [8.91, 9.058, 16.737], [8.812, 9.639, 18.809], [3.136, 4.29, 23.494], [7.778, 6.486, 19.553], [0.365, 6.033, 21.732], [10.452, 9.051, 14.422], [2.544, 8.922, 15.807], [10.237, 4.11, 15.604], [5.223, 9.336, 18.707], [1.718, 7.392, 19.707], [0.367, 2.537, 21.731], [3.086, 9.536, 21.534], [2.863, 2.348, 17.461], [9.752, 4.285, 22.018], [7.543, 3.391, 16.869], [4.096, 4.254, 19.9], [2.81, 0.391, 16.672], [4.499, 7.717, 19.853], [8.386, 0.79, 23.493], [1.838, 9.535, 23.119], [0.531, 8.813, 16.355], [3.76, 0.946, 14.941], [3.148, 9.338, 18.243], [9.752, 0.788, 22.018], [5.944, 0.787, 23.547], [7.088, 6.038, 23.12], [6.237, 1.591, 16.7], [3.137, 7.787, 23.492], [3.259, 6.066, 19.463], [3.136, 0.789, 23.487], [4.894, 0.258, 17.219], [8.383, 4.288, 23.49], [4.502, 4.288, 22.018], [1.668, 4.915, 18.785], [8.387, 7.788, 23.494], [8.336, 9.539, 21.536], [0.229, 6.284, 18.856], [5.616, 2.538, 21.733], [3.087, 6.038, 21.535], [5.945, 7.79, 23.544], [9.458, 4.706, 19.79], [0.363, 9.536, 21.732], [8.826, 6.179, 17.766], [4.504, 0.787, 22.016], [7.09, 9.537, 23.123], [5.616, 6.039, 21.73], [8.548, 6.401, 14.63], [5.535, 8.238, 16.948], [0.874, 0.345, 16.324], [6.596, 5.055, 19.017], [3.665, 9.79, 12.063], [1.311, 0.241, 12.56], [9.493, 7.681, 19.894], [8.504, -0.201, 15.142], [7.426, 8.974, 14.268], [3.836, 7.509, 16.159], [3.241, 5.963, 14.863], [1.954, 4.533, 16.41], [0.176, 2.823, 13.563], [5.077, 7.571, 14.328], [6.882, 7.592, 15.513], [8.098, 2.691, 19.228], [5.477, -0.383, 13.345], [3.952, 5.82, 17.511], [9.255, 6.657, 12.792], [6.867, 3.307, 12.17]]}, "run_times": ["melt and quench of 2 cells with the learned potential PET-MAD, 64 runs (164 atoms): 2,180 to 5,998 s each on 4 vCPUs (AMD EPYC, Intel Xeon).", "r²SCAN relaxation, 128 runs (164 atoms): 141 to 934 s each on 16 vCPUs (AMD EPYC, Intel Xeon).", "HSE06 single point, 4 runs (164 atoms): 595 to 769 s each on 16 vCPUs (AMD EPYC, Intel Xeon)."]}